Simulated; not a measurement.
{"formula": "NaAsS2", "space_group": "P2_1/c", "property": "band gap under pressure", "method": {"name": "r²SCAN, from cells of slightly less and more volume with the shape and atoms relaxed, at 0 K", "program": "dft", "known_error": "In our tests of r²SCAN on nine mostly stiff crystals without moments, the gap's dE/d ln V was on average 1.0 eV from the measured one and its dE/dP 7 meV per GPa, though a soft crystal's error per GPa can be many times that."}, "notes": ["The remaining notes are on the crystal's structure and ground state.", "The gap in r²SCAN is typically 20 to 30% too narrow, by our tests."], "caution": "Some of these results are doubtful; see the notes after them.", "structure": {"cell": {"a": 5.855, "b": 11.526, "c": 5.608, "beta": 90.65}, "sites": [["Na", "4e", -0.0013, 0.1248, 0.2631], ["As", "4e", 0.4423, 0.1444, 0.7499], ["S", "4e", 0.0725, 0.1258, 0.7644], ["S", "4e", 0.4942, 0.6606, 0.1605]], "relaxed_in": "r²SCAN", "starting_structure": "a measured one from the Crystallography Open Database"}, "values": {"gap_slope_with_pressure_meV_per_GPa": null, "gap_slope_with_log_volume_eV": null, "least_direct_gap_slope_with_log_volume_eV": null, "hydrostatic_bulk_modulus_GPa": 18.0}, "ground_state": {"method": "r²SCAN", "program": "dft", "energy_above_hull_meV_per_atom": 0, "band_gap_eV": 1.55, "magnetic_order": "none"}, "notes_on_the_results": {"notes": ["With 2% less and more volume (steps of 0.02 in ln V), and the shape and atoms relaxed, the pressure changes by +0.38 and −0.34 GPa, which is a bulk modulus of 18.0 GPa. Each 1% of volume changes a by 0.35%, b by 0.45% and c by 0.19%, and the angles too.", "The r²SCAN gap changes by +38 meV when squeezed and by −29 meV when stretched. Those make no single slope. The squeezed side alone gives a dE/d ln V of −1.91 eV and the stretched side −1.43, and neither counts as a result.", "The least direct gap changes by +38 meV when squeezed and by −29 meV when stretched. Those make no single slope. The squeezed side alone gives a dE/d ln V of −1.91 eV and the stretched side −1.43, and neither counts as a result."]}, "run_times": {"this_property": ["r²SCAN relaxation in a fixed cell, 7 runs (16 atoms, 100 k-points): from 10 s (1 step) to 32 s (6 steps) on 16 vCPUs (AMD EPYC), summing to 2.3 min.", "r²SCAN single point with band energies, 3 runs (16 atoms, 24 k-points): from 8 s (bands at 36 k-points) to 9 s (bands at 35 k-points) on 16 vCPUs (AMD EPYC), summing to 25 s.", "Together these used 44 vCPU-minutes."]}}